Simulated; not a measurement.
{"material": "HfIr₃ on AlSb(001)", "family": "metallic compounds on III–V and II–VI semiconductors", "design": {"semiconductor": "AlSb", "face": "(001)", "contact": "HfIr3"}, "name": "HfIr₃ on AlSb(001)", "semiconductor": "AlSb", "semiconductor_face": "(001)", "contact": "HfIr3", "contact_structure": "relaxed from COD 1522740", "contact_space_group": "Pm-3m", "spin": "none, so any magnetic order is left out", "terminating_element": null, "segregated_element": null, "method": "Periodic cells of alternating semiconductor and contact, each with two interfaces and its own orientation of the contact, which takes the strain. The learned potential PET-MAD chose each cell's endings and arrangement. Our DFT code then relaxed all but the semiconductor's middle in r²SCAN (PAW, 480 eV). A barrier joins r²SCAN's Fermi level to the bulk's HSE06 band edges through the electrostatic potential in that middle, with spin–orbit coupling in the valence edge. It and the interface energy are means of the cell's two interfaces. The interface energy is against the bulk semiconductor and the strained contact, whose strain energy is the learned potential's, at the chemical potentials given, and against the pure element for any added atoms. A relaxation has settled once its forces are under 0.12 eV/Å and the next step promises under 0.03 eV, or once they are under 0.35 eV/Å and two steps have gained under 0.03 eV.", "check_against_measurements": {"summary": "This method failed its comparison with measurements on such contacts. Against 47 published barriers of cleanly laid contacts on III–V crystals, nearly all pure metals and two on an antimony-covered face, it was 0.30 eV off (root mean square), and 0.19 eV too low on average. The difference between two contacts on one crystal was 0.22 eV off, which is worse than the 0.17 eV of predicting none, though the difference between two semiconductors under one metal did beat that. These compounds, the ordered alloys and interface energies are unchecked. So these values are this method's, and aren't known to be a real contact's.", "properties": {}}, "notes": ["with one cell, the barrier is that of the arrangement found, and another search could give a different one", "every interface is clean and at 0 K; the search lets the outer 3 to 4 Å of each crystal mix, which for a reactive metal can take up most or all of the contact, as that may be only 11 Å thick", "the search is short and can miss the lowest arrangement, and the barriers have no image lowering or band bending", "the k-mesh is shifted to leave out the zone's centre, so states at a band's very edge aren't sampled; a negative barrier means that the Fermi level lies in the band, and its size is rough", "VASP supplied the band edges' small steps from the k-mesh to the true extrema, and the spin–orbit shift"], "electron_barrier_eV": 1.12, "hole_barrier_eV": 0.45, "hse06_band_gap_eV": 1.57, "interface_energy_J_per_m2": 0.83, "values_are": "means over the cells", "cells_without_a_result": 0, "barrier_standard_error_eV": 0.14, "barrier_standard_error_is": "from the 0.14 eV by which such a contact's cells usually scatter", "chemical_potentials_against_the_elements_eV": {"Al": -0.27, "Sb": -0.27, "Hf": -1.7, "Ir": -0.57}, "cells": [{"contact_face": "(100)", "contact_strains_percent": [-0.9, -0.9], "area_angstrom2": 76.4, "formula": "Al36Hf20Ir52Sb34", "electron_barrier_eV": 1.12, "hole_barrier_eV": 0.45, "interface_energy_J_per_m2": 0.83, "k_mesh": [4, 4, 1], "largest_force_eV_per_angstrom": 0.107, "relaxation_settled": true, "thickest_mixed_layer_angstrom": 0.4, "contact_atoms": 72, "contact_atoms_over_3.6_angstrom_from_the_semiconductors": 50, "structure_from_the_learned_potential": {"lattice_angstrom": [[8.74, 0.0, 0.0], [0.0, 8.74, 0.0], [1.492, -3.577, 40.355]], "species": ["Ir", "Ir", "Ir", "Ir", "Ir", "Ir", "Ir", "Ir", "Ir", "Ir", "Hf", "Hf", "Hf", "Hf", "Hf", "Ir", "Ir", "Ir", "Ir", "Ir", "Al", "Al", "Ir", "Sb", "Al", "Sb", "Al", "Al", "Sb", "Sb", "Sb", "Sb", "Al", "Al", "Al", "Al", "Sb", "Sb", "Sb", "Sb", "Al", "Al", "Al", "Al", "Sb", "Sb", "Sb", "Sb", "Al", "Al", "Al", "Al", "Sb", "Sb", "Sb", "Sb", "Al", "Al", "Al", "Al", "Sb", "Sb", "Sb", "Sb", "Al", "Al", "Al", "Al", "Sb", "Sb", "Sb", "Sb", "Al", "Al", "Al", "Al", "Sb", "Sb", "Sb", "Sb", "Al", "Al", "Al", "Al", "Sb", "Sb", "Sb", "Ir", "Sb", "Al", "Al", "Al", "Ir", "Ir", "Ir", "Ir", "Hf", "Ir", "Hf", "Hf", "Hf", "Hf", "Ir", "Ir", "Ir", "Ir", "Ir", "Ir", "Ir", "Ir", "Ir", "Ir", "Hf", "Hf", "Hf", "Hf", "Hf", "Ir", "Ir", "Ir", "Ir", "Ir", "Ir", "Ir", "Ir", "Ir", "Ir", "Ir", "Ir", "Ir", "Ir", "Ir", "Hf", "Hf", "Hf", "Hf", "Hf", "Ir", "Ir", "Ir", "Ir", "Ir"], "cartesian_positions_angstrom": [[3.516, 3.898, -16.234], [0.899, 4.779, -16.225], [6.127, 3.008, -16.221], [7.004, 5.639, -16.202], [1.781, 7.432, -16.203], [0.006, 2.138, -16.195], [2.627, 1.289, -16.192], [5.241, 0.375, -16.189], [4.4, 6.511, -16.193], [7.88, 8.271, -16.186], [0.108, 6.517, -14.354], [6.916, 1.266, -14.326], [1.781, 3.134, -14.319], [5.216, 4.659, -14.304], [3.505, 8.276, -14.294], [7.857, 3.915, -14.204], [2.675, 5.712, -14.165], [6.193, 7.306, -14.138], [4.358, 2.09, -14.103], [0.876, 0.481, -14.096], [7.313, 5.478, -12.308], [7.896, 8.137, -12.314], [3.306, 3.871, -12.179], [8.61, 2.346, -12.135], [2.606, 1.453, -12.136], [4.558, 6.576, -12.057], [1.626, 6.227, -11.878], [5.397, 2.492, -11.766], [6.421, 0.259, -10.168], [2.1, 8.451, -10.141], [6.534, 4.353, -10.003], [2.182, 4.333, -9.901], [8.636, 0.076, -8.601], [4.277, 8.666, -8.573], [8.696, 4.303, -8.46], [4.371, 4.461, -8.416], [4.381, 6.609, -6.891], [4.367, 2.158, -7.009], [-0.019, 6.587, -7.016], [0.011, 2.149, -6.918], [6.555, 2.185, -5.408], [6.555, 6.555, -5.408], [2.185, 2.185, -5.408], [2.185, 6.555, -5.408], [6.555, 4.37, -3.863], [6.555, 0.0, -3.863], [2.185, 4.37, -3.863], [2.185, 0.0, -3.863], [0.0, 0.0, -2.318], [0.0, 4.37, -2.318], [4.37, 0.0, -2.318], [4.37, 4.37, -2.318], [0.0, 2.185, -0.772], [0.0, 6.555, -0.772], [4.37, 2.185, -0.772], [4.37, 6.555, -0.772], [2.185, 6.555, 0.772], [2.185, 2.185, 0.772], [6.555, 6.555, 0.772], [6.555, 2.185, 0.772], [2.185, 0.0, 2.318], [2.185, 4.37, 2.318], [6.555, 0.0, 2.318], [6.555, 4.37, 2.318], [4.37, 4.37, 3.863], [4.37, 0.0, 3.863], [0.0, 4.37, 3.863], [0.0, 0.0, 3.863], [4.37, 6.555, 5.408], [4.37, 2.185, 5.408], [0.0, 6.555, 5.408], [0.0, 2.185, 5.408], [6.515, 2.181, 6.888], [6.562, 6.595, 6.927], [2.227, 2.19, 6.959], [2.179, 6.504, 7.044], [6.441, 0.046, 8.432], [6.555, 4.361, 8.403], [2.167, 0.035, 8.512], [2.246, 4.271, 8.672], [8.608, 0.606, 9.906], [8.623, 3.607, 9.945], [4.338, 0.188, 10.178], [4.566, 4.372, 10.197], [8.57, 6.51, 10.582], [5.53, 2.302, 11.752], [4.457, 6.642, 11.888], [8.409, 2.084, 11.935], [2.295, 1.282, 12.084], [7.596, 8.312, 12.339], [1.628, 7.221, 12.348], [0.465, 4.53, 12.388], [2.325, 5.54, 14.091], [5.913, 7.36, 14.103], [0.63, 0.255, 14.136], [4.111, 2.074, 14.139], [5.032, 4.666, 14.202], [7.661, 3.819, 14.24], [6.74, 1.282, 14.317], [8.428, 6.409, 14.332], [3.336, 8.196, 14.343], [1.493, 2.9, 14.361], [4.138, 6.402, 16.149], [1.511, 7.309, 16.157], [3.281, 3.821, 16.169], [7.62, 8.196, 16.171], [6.714, 5.555, 16.182], [5.857, 2.956, 16.197], [0.644, 4.692, 16.195], [2.389, 1.18, 16.197], [5.015, 0.319, 16.207], [8.501, 2.045, 16.221], [8.493, 6.444, 18.19], [4.992, 4.689, 18.218], [1.515, 2.944, 18.205], [6.752, 1.191, 18.219], [3.251, 8.17, 18.2], [2.379, 5.558, 18.162], [7.625, 3.817, 18.167], [4.128, 2.058, 18.178], [0.639, 0.308, 18.174], [5.871, 7.31, 18.169], [1.504, 7.305, 20.164], [6.753, 5.562, 20.166], [3.254, 3.812, 20.179], [8.504, 2.064, 20.162], [5.0, 0.316, 20.175], [0.636, 4.691, 20.164], [5.88, 2.943, 20.171], [2.384, 1.19, 20.174], [7.626, 8.179, 20.173], [4.13, 6.436, 20.17], [8.502, 6.428, 22.139], [5.005, 4.692, 22.137], [1.494, 2.948, 22.14], [6.756, 1.203, 22.131], [3.244, 8.175, 22.134], [2.382, 5.56, 22.169], [7.623, 3.815, 22.171], [4.126, 2.068, 22.174], [0.63, 0.311, 22.178], [5.876, 7.305, 22.176]]}, "structure_relaxed_in_r2scan": {"lattice_angstrom": [[8.74, 0.0, 0.0], [0.0, 8.74, 0.0], [1.501, -3.573, 40.352]], "species": ["Ir", "Ir", "Ir", "Ir", "Ir", "Ir", "Ir", "Ir", "Ir", "Ir", "Hf", "Hf", "Hf", "Hf", "Hf", "Ir", "Ir", "Ir", "Ir", "Ir", "Al", "Al", "Ir", "Sb", "Al", "Sb", "Al", "Al", "Sb", "Sb", "Sb", "Sb", "Al", "Al", "Al", "Al", "Sb", "Sb", "Sb", "Sb", "Al", "Al", "Al", "Al", "Sb", "Sb", "Sb", "Sb", "Al", "Al", "Al", "Al", "Sb", "Sb", "Sb", "Sb", "Al", "Al", "Al", "Al", "Sb", "Sb", "Sb", "Sb", "Al", "Al", "Al", "Al", "Sb", "Sb", "Sb", "Sb", "Al", "Al", "Al", "Al", "Sb", "Sb", "Sb", "Sb", "Al", "Al", "Al", "Al", "Sb", "Sb", "Sb", "Ir", "Sb", "Al", "Al", "Al", "Ir", "Ir", "Ir", "Ir", "Hf", "Ir", "Hf", "Hf", "Hf", "Hf", "Ir", "Ir", "Ir", "Ir", "Ir", "Ir", "Ir", "Ir", "Ir", "Ir", "Hf", "Hf", "Hf", "Hf", "Hf", "Ir", "Ir", "Ir", "Ir", "Ir", "Ir", "Ir", "Ir", "Ir", "Ir", "Ir", "Ir", "Ir", "Ir", "Ir", "Hf", "Hf", "Hf", "Hf", "Hf", "Ir", "Ir", "Ir", "Ir", "Ir"], "cartesian_positions_angstrom": [[3.503, 3.9, -16.225], [0.88, 4.77, -16.219], [6.117, 2.997, -16.204], [6.995, 5.638, -16.205], [1.771, 7.42, -16.182], [-0.004, 2.135, -16.196], [2.604, 1.283, -16.184], [5.233, 0.363, -16.163], [4.393, 6.508, -16.191], [7.876, 8.262, -16.177], [0.09, 6.498, -14.357], [6.908, 1.248, -14.322], [1.776, 3.129, -14.311], [5.238, 4.651, -14.312], [3.467, 8.294, -14.282], [7.857, 3.891, -14.206], [2.683, 5.68, -14.19], [6.166, 7.321, -14.156], [4.349, 2.106, -14.125], [0.849, 0.463, -14.097], [7.324, 5.429, -12.293], [7.842, 8.105, -12.318], [3.327, 3.908, -12.158], [8.628, 2.316, -12.155], [2.63, 1.494, -12.134], [4.537, 6.538, -12.121], [1.618, 6.24, -11.924], [5.407, 2.491, -11.825], [6.46, 0.288, -10.161], [2.147, 8.438, -10.16], [6.496, 4.347, -10.003], [2.18, 4.332, -9.89], [8.67, 0.084, -8.612], [4.317, 8.644, -8.582], [8.664, 4.3, -8.458], [4.368, 4.47, -8.4], [4.381, 6.61, -6.878], [4.362, 2.15, -7.016], [-0.016, 6.592, -7.023], [0.015, 2.148, -6.917], [6.555, 2.185, -5.408], [6.555, 6.555, -5.408], [2.185, 2.185, -5.408], [2.185, 6.555, -5.408], [6.555, 4.37, -3.863], [6.555, 0.0, -3.863], [2.185, 4.37, -3.863], [2.185, 0.0, -3.863], [0.0, 0.0, -2.318], [0.0, 4.37, -2.318], [4.37, 0.0, -2.318], [4.37, 4.37, -2.318], [0.0, 2.185, -0.772], [0.0, 6.555, -0.772], [4.37, 2.185, -0.772], [4.37, 6.555, -0.772], [2.185, 6.555, 0.772], [2.185, 2.185, 0.772], [6.555, 6.555, 0.772], [6.555, 2.185, 0.772], [2.185, 0.0, 2.318], [2.185, 4.37, 2.318], [6.555, 0.0, 2.318], [6.555, 4.37, 2.318], [4.37, 4.37, 3.863], [4.37, 0.0, 3.863], [0.0, 4.37, 3.863], [0.0, 0.0, 3.863], [4.37, 6.555, 5.408], [4.37, 2.185, 5.408], [0.0, 6.555, 5.408], [0.0, 2.185, 5.408], [6.512, 2.178, 6.89], [6.566, 6.581, 6.935], [2.236, 2.196, 6.955], [2.182, 6.509, 7.042], [6.445, 0.041, 8.438], [6.542, 4.348, 8.419], [2.178, 0.045, 8.51], [2.247, 4.27, 8.679], [8.614, 0.611, 9.922], [8.614, 3.595, 9.96], [4.336, 0.21, 10.188], [4.564, 4.381, 10.235], [8.59, 6.515, 10.558], [5.538, 2.302, 11.777], [4.47, 6.655, 11.928], [8.373, 2.08, 11.953], [2.27, 1.292, 12.116], [7.618, 8.293, 12.35], [1.603, 7.189, 12.371], [0.42, 4.539, 12.393], [2.33, 5.554, 14.11], [5.918, 7.344, 14.126], [0.643, 0.265, 14.15], [4.1, 2.08, 14.13], [5.024, 4.662, 14.231], [7.646, 3.827, 14.248], [6.735, 1.257, 14.324], [8.426, 6.41, 14.352], [3.338, 8.208, 14.353], [1.487, 2.929, 14.368], [4.131, 6.416, 16.143], [1.508, 7.32, 16.162], [3.278, 3.82, 16.183], [7.618, 8.186, 16.183], [6.719, 5.558, 16.188], [5.858, 2.946, 16.197], [0.643, 4.698, 16.207], [2.388, 1.197, 16.197], [5.007, 0.318, 16.208], [8.492, 2.045, 16.214], [8.497, 6.439, 18.199], [5.0, 4.691, 18.213], [1.512, 2.941, 18.21], [6.753, 1.185, 18.22], [3.249, 8.171, 18.201], [2.384, 5.555, 18.171], [7.624, 3.814, 18.177], [4.132, 2.06, 18.194], [0.639, 0.31, 18.178], [5.866, 7.313, 18.184], [1.503, 7.309, 20.177], [6.753, 5.56, 20.168], [3.255, 3.813, 20.175], [8.499, 2.062, 20.173], [4.999, 0.314, 20.175], [0.633, 4.691, 20.171], [5.874, 2.941, 20.172], [2.38, 1.188, 20.176], [7.623, 8.172, 20.175], [4.129, 6.434, 20.17], [8.498, 6.425, 22.151], [5.009, 4.69, 22.145], [1.502, 2.949, 22.14], [6.751, 1.196, 22.136], [3.251, 8.177, 22.138], [2.385, 5.564, 22.162], [7.627, 3.811, 22.159], [4.126, 2.068, 22.164], [0.627, 0.314, 22.167], [5.872, 7.3, 22.175]]}}], "notes_on_the_results": {"notes": ["the chemical potentials given are in the middle of the range that the two crystals allow; the search could add or remove atoms at those, as if from a reservoir, and the interface energy includes what that gained; had the two crystals been their only source, with pure elements left over, the same cells would give about 1.4 J/m², or less if those elements reacted in turn"]}, "run_times": ["structure search with the learned potential PET-MAD (142 atoms): 1,056 s on 16 vCPUs (AMD EPYC).", "r²SCAN relaxation in our DFT code (142 atoms): 218 s on 16 vCPUs (AMD EPYC).", "r²SCAN single point in our DFT code (142 atoms): 4,157 s on 16 vCPUs (Intel Xeon)."]}